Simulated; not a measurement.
{"formula": "HfCo6P4", "space_group": "P-6m2", "property": "relaxed structure and formation energy", "method": {"name": "r²SCAN", "program": "dft", "known_error": "On magnetic metals in our tests, it missed measured formation enthalpies by 0.08 eV per atom and volumes by 2% on average. Its competing phases and elements may have used any of our builds. Put on one zero, their energies agreed within 0.13 meV per atom in nine of ten, but about one magnetic run in fifty ended in another state."}, "notes": ["A learned potential took the relaxation's first steps, and DFT finished it. No distortion of lower symmetry was looked for, except any that an order of spins or orbitals brings, so the crystal may be unstable against one.", "The values with spin–orbit coupling rest on a further run, with no atom moved and the spins started along c. All the others leave it out.", "The hull is built from a list of measured and predicted phases of these elements, in the same method. Most of those were relaxed by a learned potential and then loosely by DFT, which in a few left the potential's cell as it was.", "In our tests the cohesive energies of 22 transition metals missed by 0.4 eV per atom on average, and a compound carries its elements' errors in proportion.", "The states at the Fermi level are averaged over about 0.1 eV.", "A label such as Co1 counts that element's sites, in the structure's order.", "The formation energy is relative to hcp Hf, ferromagnetic fcc Co (lower in r²SCAN than its usual form) and black P (measured enthalpies usually start from red P or else from white P, which lies higher).", "Our list of phases has no other structure of this formula, so none was compared.", "r²SCAN puts the magnetic metals Cr, Fe and Co too low in energy beside many of their compounds, so one that has been made can seem unstable, most of all where that element is among its competing phases. In our tests, the formation energies of CoSb, Co₂P, Zr₂Co, HfCo₂, FeGe, FeSi and Cr₃Si lay about 0.1 to 0.2 eV per atom above measured ones, but those of Pt's alloys with Cr or Fe (CrPt₃, FePt, FePt₃ and Fe₃Pt) lay about as far below.", "r²SCAN can give a metal moments that are too large, or that the real one lacks, and can choose the wrong order."], "values": {"formation_energy_eV_per_atom": -0.651, "energy_above_hull_meV_per_atom": 41, "cohesive_energy_eV_per_atom": 5.04, "band_gap_eV": 0.0, "states_at_fermi_level_per_eV_per_atom": 0.29, "unenhanced_sommerfeld_coefficient_mJ_per_K2_per_mol_of_atoms": 0.69, "density_g_per_cm3": 8.73, "volume_Å3_per_atom": 11.34, "magnetic_order": "ferromagnetic", "kind_of_order_is_decided_in_this_method": true, "net_moment_μB_per_formula_unit": 3.9, "formation_energy_with_spin_orbit_eV_per_atom": -0.65, "band_gap_with_spin_orbit_eV": 0.0, "states_at_fermi_level_with_spin_orbit_per_eV_per_atom": 0.31, "dimensions_of_bonding": 3, "is_polar": false, "nearest_neighbours_Å": {"Co–P": 2.17, "Hf–P": 2.72}, "neighbours": {"Hf": "6 P at 2.72 Å, 12 Co (6 at 2.82 and 6 at 3.25 Å) and 2 Hf at 3.45 Å [HfP₆ trigonal prism]", "Co1": "5 P (1 at 2.24 and 4 at 2.33 Å), 6 Co (2 at 2.58 and 4 at 2.62 Å) and 2 Hf at 3.25 Å", "Co2": "4 P (2 at 2.17 and 2 at 2.29 Å), 6 Co (2 at 2.60 and 4 at 2.62 Å) and 2 Hf at 2.82 Å [CoP₄ tetrahedron, angles 98 to 114°]", "P1": "9 Co (3 at 2.24 and 6 at 2.29 Å)", "P2": "6 Co (2 at 2.17 and 4 at 2.33 Å) and 2 Hf at 2.72 Å"}, "lowest_mixture_of_other_formulas": [{"formula": "Hf2Co12P7", "space_group": "P-6", "share_of_atoms": 0.875, "formation_energy_eV_per_atom": -0.701, "structure_is_by_analogy": true}, {"formula": "CoP2", "space_group": "P2_1/c", "share_of_atoms": 0.091, "formation_energy_eV_per_atom": -0.519, "structure_is_from": "the Materials Project"}, {"formula": "Hf2Co4P3", "space_group": "P-62m", "share_of_atoms": 0.034, "formation_energy_eV_per_atom": -0.943, "structure_is_from": "the Materials Project"}], "energy_above_that_mixture_meV_per_atom": 41}, "structure": {"cell": {"a": 6.46, "c": 3.451}, "sites": [["Hf", "1a", 0, 0, 0], ["Co", "3j", 0.5337, 0.4663, 0], ["Co", "3k", 0.1993, 0.8007, 0.5], ["P", "1c", "1/3", "2/3", 0], ["P", "3k", 0.812, 0.188, 0.5]], "relaxed_in": "r²SCAN", "before_relaxation": {"source": "a calculated one, made by putting other elements into a structure from the Materials Project or the Crystallography Open Database and relaxing it with the learned potential PET-OMat", "space_group": "P-6m2", "cell": {"a": 6.498, "c": 3.447}, "sites": [["Hf", "1a", 0, 0, 0], ["Co", "3j", 0.534, 0.466, 0], ["Co", "3k", 0.198, 0.802, 0.5], ["P", "1c", "1/3", "2/3", 0], ["P", "3k", 0.8109, 0.1891, 0.5]]}}, "notes_on_the_results": {"notes": ["Through its 6 P, Hf shares faces with 2 Hf, edges with 12 Co, and corners with 12 Co. Through its 5 P, Co1 shares edges with 2 Hf and 8 Co, and corners with 4 Hf and 12 Co (Co–P–Co 120 to 135°). Through its 4 P, Co2 shares edges with 2 Hf and 6 Co, and corners with 14 Co (Co–P–Co 98 to 142°)."]}, "run_times": {"relaxation_and_ground_state": ["The learned potential PET-OMat, first guess at the structure, which DFT may not use (11 atoms): 13 s on 4 vCPUs (Intel Xeon).", "r²SCAN single point, 3 runs (11 atoms): from 14 s (432 k-points, light settings) to 24 s (432 k-points, spin-polarised, light settings) on 4 vCPUs (AMD EPYC), summing to 53 s.", "r²SCAN single point, 9 runs (spin-polarised): from 17 s (11 atoms, 896 k-points) to 54 s (22 atoms, 448 k-points) on 16 vCPUs (AMD EPYC), summing to 5.2 min.", "r²SCAN relaxation, 5 runs (spin-polarised): from 19 s (11 atoms, 396 k-points, 6 steps) to 60 s (22 atoms, 448 k-points, 2 steps) on 16 vCPUs (AMD EPYC), summing to 3.2 min.", "r²SCAN single point (11 atoms, 432 k-points, spin-polarised, light settings): 4.5 min on 4 vCPUs (AMD EPYC).", "r²SCAN single point with band energies, 3 runs (11 atoms, 896 k-points, spin-polarised): from 17 s (bands at 12 k-points) to 33 s (bands at 158 k-points) on 16 vCPUs (AMD EPYC), summing to 70 s.", "r²SCAN single point with density of states (11 atoms, 225 k-points, 1,800-point k-mesh for the density of states, spin-polarised): 21 s on 16 vCPUs (AMD EPYC).", "r²SCAN+SOC single point with density of states (11 atoms, 225 k-points, 1,800-point k-mesh for the density of states): 43 s on 16 vCPUs (AMD EPYC).", "Together these used 3.2 vCPU-hours."]}}